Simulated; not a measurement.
{"formula": "CsAgFe2Br8", "space_group": "P-3", "property": "orbital make-up of the electronic states", "method": {"name": "r²SCAN+U+rVV10 (U = 2.5 eV on Fe), with Löwdin's projections of the states", "program": "our DFT code", "known_error": "In our tests on eleven compounds of Cr to Ni, VASP's U, which acts on other orbitals than our DFT code's, gave the d states 1 to 9 points more of the valence edge, in one made the lowest empty state another band's, and moved the d states' centre up by up to 0.4 eV and the anion's p down by up to 0.6 in the five where those were compared, while another choice of orbitals often changes a share by 10 to 60% of itself."}, "notes": ["Our DFT code projects the states on free atoms' orbitals, made orthogonal by Löwdin's method, and our own script averages over energy, so counts and shares are approximate.", "A shell's centre is the mean energy of the middle 80% of its filled states, over all its element's atoms, and its marks are the means around their 10% and 90% points. Its count includes its share of the bonds, so a formally empty shell has one too.", "Energies are from the valence-band top, and states are counted down to −12 eV, or −17 for Cs 5p and Br 4p. A shell may have gaps between its marks, so its centre is a mean and needn't be a level. Weight in a distant band can pull a mark far out, and the centre too.", "The U lowers the filled states of the shell that it acts on and raises the empty ones, so these figures depend on its size.", "The shares of the highest filled and the lowest empty state are means over any states that are degenerate with them. Those within 0.3 eV can differ, since a flatter band nearby can outweigh that state.", "The rest of the states lies in shells that aren't named, such as most elements' outer s, or in no orbital, as between the atoms. Most metals' empty p shells aren't projected on, so their neighbours' counts and shares take in part of that weight.", "The empty d shell of Cs isn't projected on, so the other atoms' shares take in part of that weight.", "These states are calculated without spin–orbit coupling, which would split Br 4p and Cs 5p.", "The remaining notes are on the crystal's structure and ground state.", "In our tests on five chlorides and bromides, the gap in r²SCAN with a U was up to 1.5 eV too narrow.", "r²SCAN+U+rVV10 can choose the wrong magnetic order, or give one to a crystal that really has none."], "values": {"filled_shells": {"Cs 5p": {"electrons_per_atom": 6.0, "centre_eV": -7.06, "lower_mark_eV": -7.1, "upper_mark_eV": -7.0}, "Ag 4d": {"electrons_per_atom": 9.9, "centre_eV": -2.08, "lower_mark_eV": -3.3, "upper_mark_eV": -0.4}, "Fe 3d": {"electrons_per_atom": 5.9, "centre_eV": -5.8, "lower_mark_eV": -6.5, "upper_mark_eV": -1.8}, "Br 4p": {"electrons_per_atom": 5.5, "centre_eV": -1.98, "lower_mark_eV": -3.7, "upper_mark_eV": -0.7}}, "shares_within_0.3_eV_of_the_valence_band_top_percent": {"Br 4p": 61, "Ag 4d": 32, "Fe 3d": 5, "the rest": 2}, "shares_within_0.3_eV_of_the_conduction_band_bottom_percent": {"Fe 3d": 76, "Br 4p": 20, "Ag 4d": 1, "the rest": 3}, "shares_of_the_highest_filled_state_percent": {"Br 4p": 66, "Ag 4d": 29, "Fe 3d": 4, "the rest": 1}, "shares_of_the_lowest_empty_state_percent": {"Fe 3d": 76, "Br 4p": 18, "the rest": 6}}, "structure": {"cell": {"a": 6.727, "c": 9.605}, "sites": [["Cs", "1a", 0, 0, 0], ["Ag", "1b", 0, 0, 0.5], ["Fe", "2d", "1/3", "2/3", 0.2532], ["Br", "2d", "1/3", "2/3", 0.0084], ["Br", "6g", -0.0054, 0.3356, 0.3262]], "relaxed_in": "r²SCAN+U+rVV10 (U = 2.5 eV on Fe)", "starting_structure": "a calculated one from the Alexandria database"}, "ground_state": {"method": "r²SCAN+U+rVV10", "program": "our DFT code", "energy_above_hull_meV_per_atom": 3, "magnetic_order": "antiferromagnetic"}, "notes_on_the_results": {"notes": ["The highest energy at which Cs 5p holds most of the states is −7.00 eV, and the next band begins 0.50 eV above that."]}, "run_times": {"this_property": ["Our DFT code, r²SCAN+U+rVV10 single point with density of states (24 atoms, 36 k-points, 324-point k-mesh for the density of states, spin-polarised): 91 s on 16 vCPUs (AMD EPYC)."]}}